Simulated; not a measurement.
{"title": "Selective deposition: Mo(CO)₆ [hexacarbonylmolybdenum] on a layer of the inhibitor Si(nPr)(OMe)₃ [trimethoxy(propyl)silane] on bare W(110)", "layer": {"each_molecule_binds_by": "Si(nPr)(OMe)₃ → SiC₅H₁₃O₂* + CH₂O* + ½ H₂", "molecules_in_the_full_cell": 3, "molecules_per_nm2": 2.0, "note": "The layer is taken as given here, whether or not it would form and last at a process's temperature."}, "notation": "A star marks what is bound to the surface, and an inhibitor's group is written as its formula in square brackets.", "series": [{"series": "Selective deposition: Mo(CO)₆ [hexacarbonylmolybdenum] on a layer of Si(nPr)(OMe)₃ [trimethoxy(propyl)silane] on each surface", "what_changes": "the surface"}, {"series": "Selective deposition: each precursor on a layer of Si(nPr)(OMe)₃ [trimethoxy(propyl)silane] on bare W(110)", "what_changes": "the precursor"}, {"series": "Selective deposition: Mo(CO)₆ [hexacarbonylmolybdenum] on a layer of each inhibitor on bare W(110)", "what_changes": "the inhibitor"}], "method": {"slab": "The slab was cut from the bulk crystal, with 4 atomic layers. The lowest 2 are held at the bulk's places. Its pattern was then repeated in a wider cell. Learned potentials proposed the layer's packing. For this record DFT relaxed all but the 42 held atoms of the slab's 159 (W₈₄Si₃C₁₈H₄₅O₉), in a periodic cell of 12.94 by 12.94 Å at 118° (1.48 nm²) that is 30 Å high. Those atoms and that height are the full layer's.", "dft": "Plane-wave PAW DFT, with a cutoff of 540 eV (around which the plane waves fade out), a 2×2 mesh of k-points shifted from Γ by 0.5 and 0.5 of a step, Gaussian smearing of 0.2 eV and a dipole correction. Each gas is one molecule in a box, at the same cutoff. Structures were converged on r²SCAN+rVV10's own forces, to 0.05 eV/Å, or at worst 0.1, unless a doubt says otherwise, by our optimiser, in which a learned potential only chooses the next point. Each energy is then a single point with a search for lower electronic states, magnetic ones included. The values in optB88-vdW and rev-vdW-DF2 are such single points on r²SCAN+rVV10's structures, and not those methods' own minima or saddles.", "search": "The structures were proposed by the potential PET-MAD (PET-MAD-S 1.6, learned from r²SCAN without spin), with D3(BJ) added. For binding, the whole precursor was dropped on the layer from up to 32 starts, and the lowest were briefly annealed with the layer. A reaction's own start counts as bound too, unless the potential's way in to it has a hump that would hinder it. A lower start behind such a hump is noted, or listed as a reaction if it binds by over 1.8 eV. Each search's energies count from the lowest, in DFT, of a few forms of the layer alone, among them any lower one that it had itself made. These reactions were searched, unless a note says otherwise: the sort that is fastest on the clean face and up to two others, at the roomiest places that the layer leaves, and the likeliest of a few sorts of attack on the inhibitor. For each, the precursor was lowered into the layer from up to 32 starts, held with its bonds half made, and annealed. The lowest structures were climbed to saddles, or scanned along those bonds. Where the top was low, the precursor was also drawn back out by stages, to look for a higher point on its way in. DFT then converged the best path's top and its products, but didn't follow the path between them. A saddle has a negative curvature in DFT along the reacting bonds, and may have soft unstable motions besides. Where none was reached, the top is a structure that springs held, without the springs' energy, which can lie above or below the true saddle. Where the way in has a top too, the values are for the one whose free energy at 500 K is estimated to be higher, and each rate takes whichever is higher by its own method and temperature. A second learned potential also annealed some of the best structures, and its structure is used where DFT found that clearly lower. A lower pose or path, or another reaction altogether, may exist.", "states": "All of these are r²SCAN+rVV10's, unless a key names another method. An atom's number is its place in the cell, and a bonded neighbour is any atom within about 1.3 times the sum of the covalent radii, which at a saddle can be a mere contact. Energies count from the surface before the step, with any arriving gas far away. The dipole is the whole cell's, and is positive where its positive end is on top. The room above a site is the mean distance to the inhibitors' nearest heavy atom from points 1.5, 3 and 4.5 Å above it, each counted up to 6 Å. Positions are those of the precursor and the atoms that hold it, with the vacuum along +z.", "rates": "Rates are by transition-state theory, from each named method's energies on r²SCAN+rVV10's structures, with a value for each temperature. The spread is the range of the methods' logarithms. rev-vdW-DF2 and optB88-vdW are close kin, so their agreement shows little. Gases are ideal, with their translation, rigid rotation, symmetry number and spin. Estimated vibrations come from a rule of ours, which turns a gas's rigid motions into soft vibrations and is fitted to calculated ones, so their prefactors are only typical ones. On 919 calculated states, most of them outside that fit, it misses the free energy's thermal part by 12% on average (about 13-fold in a rate at 280 °C), and by far more with bulky ligands, so it's shifted to match a like calculated state where there is one. For a bulky precursor that is bonded or reacting on an insulator's layer, that shift instead comes from fits of ours to how tightly its structure is held, made on about 4,000 calculated states. With each face left out in turn, they miss those states' thermal part by 5% on average (about threefold in a rate at 250 °C). They're less sure in the most crowded states, and at a top that is no saddle. On a conductor's layer the same fits are used, and are less sure, since they were made on insulators. They're corrected there by half of their mean miss on the clean face, for that precursor or else for others. Every site is taken to cover 0.2 nm², to match the calculated one, to ignore its neighbours and to trap each molecule that strikes it while it's empty. Desorption follows from that by detailed balance. “At once” marks a constant over kT/h, about 10¹³ s⁻¹, where this theory fails and no spread is given. A reaction's rate is how fast an unreacted site is converted for good, if that were its only reaction. A product can fall back until its by-product leaves, or until a further step uses it up, which is assumed to take a second. Only the time that a site spends unreacted is counted, so a rate can exceed that step's. A reaction with no barrier, whose product lies below the bound molecule, is taken straight from the gas, with no wait as that molecule, so its rate is an upper limit. The rate includes the wait for a molecule, so it can't exceed the collisions, and methods that all reach that limit may still differ on the barrier. Tunnelling, other conformers and a weakly bound molecule's free gliding are left out, so the spread isn't the whole error. These are single steps on an ideal face, and not rates of growth."}, "known_errors": ["This method's transition states missed our check against measurements: r²SCAN+rVV10 put 18 of 19, mostly of small molecules on silicon and metals, lower against the gas than experiments do, and was off by 0.38 eV on average (76% of their mean size, or 3.7 decades in a rate at 250 °C), and rev-vdW-DF2 by 0.30 eV (59%). A second check judged r²SCAN+rVV10's mean errors by pass marks that we fixed beforehand. Its measurements are mostly of small molecules, and its desorptions mostly of weakly bound ones, near 200 K. The 55 free-energy barriers to desorption from metals were 22% off, mostly too high, which passes, but is no better than guessing one value for all (rev-vdW-DF2 was 30% off, mostly too low, and misses). Without Au and Ag r²SCAN+rVV10's error is 32%, which would miss. The 31 on bare oxides and graphite were 18% off, which passes (rev-vdW-DF2 was 29% off, and misses). The 20 prefactors of desorption were 1.5 decades off, mostly too high, which only just passes, but is no better than guessing one value for all. The 16 free-energy barriers to a first reaction on metals were 26% off, mostly too low, which misses (rev-vdW-DF2 was 26% off, mostly too low, and misses). The 14 free-energy barriers to a layer's decomposition on metals were 51% off, mostly too high, which misses, and is no better than guessing one value for all (rev-vdW-DF2 was 50% off, and misses). The worst was four times too high, in a perfect layer that left its fragments no free site, and 3 more layers gave no value. The 10 chances that a precursor reacts at a collision were 4.2 decades off, too high in 8, which misses, and is no better than guessing one value for all (rev-vdW-DF2 was 4.0 decades off, too high in 8, and misses). About half of those references are our estimates from the dose that saturates a face, whereas the calculation is for its best site. The 12 chances that H₂ or CH₄ reacts at a collision with a metal were 1.6 decades off, too high in 12, which passes (rev-vdW-DF2 was 1.0 decades off, too high in 10, and passes). The 43 full layers' densities were 27% off, which misses. On metals the outcome was right for 42 of 43 molecules that react on heating, and 18 of 27 that leave whole, which misses. Another 5 of its slowest cases hadn't ended. No rate was checked for a precursor of Mo, Ru or Hf, on a native oxide, or for any precursor on a layer.", "The layer is one packing in a small periodic cell, on an ideal slab, and a missing molecule repeats in every cell. A real layer has a range of gaps, and boundaries and dirt, and can spread aside to make room. A co-reactant can also change it, as by hydrolysing a silane's remaining ligands. So these numbers don't say whether a real film grows. No barrier in a layer has been checked against a measurement.", "Forty cases on layers were searched again, from another seed and with twice the effort. In r²SCAN+rVV10, 76 bound states moved by 0.06 eV on average (5% of the binding), and three were lower by 0.2 to 0.9 eV. 126 reactions' tops moved by 0.15 eV (13% of their mean distance from the gas's level): 12 were lower by 0.2 to 1.3 eV, and 14 higher by 0.2 to 1.0. So the fastest rate at 250 °C moved over a hundredfold on 17 of 75 faces. Both searches share their potentials and their rules for sites, and can miss the same path.", "Outside the rates, energies are electronic ones, extrapolated to no smearing, with no zero-point, thermal or entropy terms and no spin–orbit coupling. They hold for this slab and coverage, and the slab's size wasn't varied for this case.", "These are calculated steps on ideal slabs, and no forecast of whether or where a film grows, even where the methods agree. A rule that we built on such steps called 22 of 50 published cases of selective deposition rightly (44%), where always saying “no selectivity” gets 25."], "on_the_full_layer": {"the_layer_alone": {"room_above_the_roomiest_site_Å": 2.2, "work_function_eV": 2.88, "dipole_e_Å": 1.77}, "binding": {"value": {"quantity": "adsorption energy of the whole precursor, which is negative where it binds", "eV": {"r²SCAN+rVV10": -0.63, "optB88-vdW": -0.81, "rev-vdW-DF2": -0.56}, "agreement": "The slab's 3 methods with dispersion agree on the sign, and span 0.25 eV, or 40% of r²SCAN+rVV10's value."}, "held_by": "no bond or hydrogen bond, going by distances", "shortest_distances_Å": {"its O to an inhibitor's H": 2.49}, "height_of_its_Mo_above_the_undisturbed_layer's_highest_heavy_atom_Å": 0.8, "bader_charge_of_the_bound_molecule_e": -0.08}, "reactions": [{"sort": "scission of its Mo–CO bond", "equation": "Mo(CO)₆ → Mo(CO)₅* + CO*", "outcome": "No barrier to the change of bonds was calculated, since in the learned potential this path's top lay over 0.4 eV under the gas, and the precursor didn't stay whole at its start.", "doubts": ["Its way in between the inhibitors wasn't followed all the way from the gas, and may have a higher point.", "Some of these results are doubtful; see the notes after them."], "values": [{"quantity": "reaction energy with all the products on the surface, from the layer and the gas apart", "eV": {"r²SCAN+rVV10": -1.92, "optB88-vdW": -1.19, "rev-vdW-DF2": -1.22}, "agreement": "The slab's 3 methods with dispersion agree on the sign, and span 0.73 eV, or 38% of r²SCAN+rVV10's value."}], "states": [{"state": "the products on the surface", "energy_eV": -1.92, "lengths_Å": {"Mo160–C161": 2.7, "Mo160–W82": 3.32, "C161–W66": 2.02}, "height_of_its_Mo_above_the_undisturbed_layer's_highest_heavy_atom_Å": -2.5, "bonded_neighbours_Å": {"W66": "C161 2.02, C106 2.40, H108 2.08, 10 W at 2.67 to 3.33", "W82": "C165 2.12, C163 2.41, C161 2.50, 10 W at 2.72 to 3.28, Mo160 3.32", "Mo160": "C171 1.92, C169 1.93, C167 1.96, C165 2.35, O164 2.20, O162 2.33, W82 3.32", "C161": "O162 1.29, W66 2.02, W65 2.11, W82 2.50"}, "bader_charges_e": {"W66": 0.49, "W82": 0.6, "Mo160": 1.47, "C161": -0.14}, "work_function_eV": 4.09, "dipole_e_Å": 0.78}], "positions_Å": {"the products on the surface": "W64 2.30 3.82 12.73; W65 2.19 6.54 12.63; W66 -0.45 8.15 12.69; W77 -2.94 4.35 12.61; W81 -0.27 2.68 12.67; W82 -0.43 5.40 12.78; Mo160 -0.35 5.86 16.07; C161 0.75 7.23 14.02; O162 1.49 6.74 14.94; C163 0.90 3.96 14.19; O164 0.57 3.97 15.40; C165 -1.84 5.25 14.36; O166 -2.88 4.61 14.68; C167 0.59 5.84 17.80; O168 1.05 5.86 18.86; C169 -1.02 7.53 16.77; O170 -1.42 8.47 17.33; C171 -1.84 5.28 17.14; O172 -2.76 5.07 17.83"}, "notes_on_the_results": {"doubts": ["The search moved inhibitors by up to 2.4 Å across the face, and the energies include that. No barrier to those moves was calculated, so the layer may block more than this shows.", "Bonds that the equation doesn't show have changed in the products on the surface (Mo160–C163 parted), and its energy includes that."]}}, {"sort": "an attack at a lone pair of the inhibitor's O", "equation": "[C₅H₁₃O₂Si]* + Mo(CO)₆ → [C₅H₁₃O₂Si]Mo(CO)₅* + CO"}], "rates": {"celsius": [150, 250, 350], "gas_pressure_Pa": 10, "log10_collisions_with_a_site_per_second": [4.2, 4.2, 4.1], "the_whole_molecule": {"vibrations": "estimated", "entropy_of_adsorption_J_per_mol_K_at_250_C_and_1_bar": -162, "desorption": {"log10_prefactor_per_second_at_250_C": 16.4, "arrhenius_activation_energy_eV_at_250_C": {"r²SCAN+rVV10": 0.52, "rev-vdW-DF2": 0.44, "optB88-vdW": 0.69}, "log10_rate_constant_per_second": {"r²SCAN+rVV10": [10.2, 11.4, 12.2], "rev-vdW-DF2": [11.1, 12.2, 12.8], "optB88-vdW": [8.2, 9.8, 10.8], "spread": [2.9, 2.4, 2.0]}}, "log10_share_of_sites_taken_if_it_did_not_react": {"r²SCAN+rVV10": [-6.0, -7.2, -8.1], "rev-vdW-DF2": [-6.9, -8.0, -8.7], "optB88-vdW": [-4.0, -5.6, -6.7], "spread": [2.9, 2.4, 2.0]}}, "reactions": [{"equation": "Mo(CO)₆ → Mo(CO)₅* + CO*", "note": "No barrier was found on the path to its product. By r²SCAN+rVV10 at 250 °C its product mostly falls back, so its rate rests on the assumed further step, and would be higher if that is quicker.", "vibrations": "estimated", "log10_rate_of_first_reaching_its_product_per_site_per_second": {"r²SCAN+rVV10": [4.2, 4.2, 4.1], "rev-vdW-DF2": [4.2, 4.2, 4.1], "optB88-vdW": [4.2, 4.2, 4.1], "spread": [0.0, 0.0, 0.0]}, "log10_rate_per_site_per_second_if_it_were_the_only_reaction": {"r²SCAN+rVV10": [4.2, 1.0, -1.8], "rev-vdW-DF2": [-3.0, -5.7, -7.5], "optB88-vdW": [-3.4, -6.0, -7.7], "spread": [7.6, 7.0, 5.9]}}, {"equation": "[C₅H₁₃O₂Si]* + Mo(CO)₆ → [C₅H₁₃O₂Si]Mo(CO)₅* + CO, where the inhibitor's group is in square brackets", "vibrations": "estimated", "over_its_transition_state_from_the_bound_molecule": {"log10_prefactor_per_second_at_250_C": 12.2, "log10_rate_constant_per_second": {"r²SCAN+rVV10": [-7.1, -3.4, -0.9], "rev-vdW-DF2": [-7.2, -3.5, -1.0], "optB88-vdW": [-6.6, -3.0, -0.5], "spread": [0.6, 0.5, 0.5]}}, "log10_rate_per_site_per_second_if_it_were_the_only_reaction": {"r²SCAN+rVV10": [-13.1, -10.7, -9.0], "rev-vdW-DF2": [-14.1, -11.5, -9.7], "optB88-vdW": [-10.7, -8.7, -7.3], "spread": [3.4, 2.8, 2.4]}}]}}, "on_the_layer_with_one_molecule_missing": {"the_layer_alone": {"room_above_the_roomiest_site_Å": 4.3, "work_function_eV": 3.3, "dipole_e_Å": 1.42}, "binding": {"value": {"quantity": "adsorption energy of the whole precursor, which is negative where it binds", "eV": {"r²SCAN+rVV10": -0.8, "optB88-vdW": -0.9, "rev-vdW-DF2": -0.62}, "agreement": "The slab's 3 methods with dispersion agree on the sign, and span 0.28 eV, or 35% of r²SCAN+rVV10's value."}, "held_by": "bonding of its O to the face's W", "shortest_distances_Å": {"its O to the face's W": 2.26}, "height_of_its_Mo_above_the_undisturbed_layer's_highest_heavy_atom_Å": -0.1, "bader_charge_of_the_bound_molecule_e": -0.22, "notes_on_the_results": {"doubts": ["The search met a form of the layer that lies 0.20 eV below the one that it was given, and its energies count from that."]}}, "reactions": [{"sort": "scission of its Mo–CO bond", "equation": "Mo(CO)₆ → Mo(CO)₅* + CO*"}, {"sort": "the reaction of a pose as DFT relaxed it", "equation": "Mo(CO)₆ → its products* (Mo–C parted)", "outcome": "A pose that the learned potential had reached from the gas, with springs keeping the precursor whole, reacted as DFT relaxed it. No barrier before that pose was searched for.", "values": [{"quantity": "reaction energy with all the products on the surface, from the layer and the gas apart", "eV": {"r²SCAN+rVV10": -5.2, "optB88-vdW": -4.24, "rev-vdW-DF2": -4.48}, "agreement": "The slab's 3 methods with dispersion agree on the sign, and span 0.96 eV, or 18% of r²SCAN+rVV10's value."}], "states": [{"state": "the products on the surface", "energy_eV": -5.2, "height_of_its_Mo_above_the_undisturbed_layer's_highest_heavy_atom_Å": -2.8, "bonded_neighbours_Å": {"Mo135": "C146 1.97, C142 2.01, C138 2.02, C144 2.17, C140 2.19, W77 2.82, W76 2.88, W81 3.01"}, "bader_charges_e": {"Mo135": 1.24}, "work_function_eV": 3.94, "dipole_e_Å": 0.9}], "notes_on_the_results": {"doubts": ["The search met a form of the layer that lies 0.20 eV below the one that it was given, and its energies count from that."]}}], "not_searched": ["No further reaction was searched, since in the learned potential the precursor reacts freely with the face itself."], "rates": {"celsius": [150, 250, 350], "gas_pressure_Pa": 10, "log10_collisions_with_a_site_per_second": [4.2, 4.2, 4.1], "the_whole_molecule": {"vibrations": "estimated", "entropy_of_adsorption_J_per_mol_K_at_250_C_and_1_bar": -173, "desorption": {"log10_prefactor_per_second_at_250_C": 17.0, "arrhenius_activation_energy_eV_at_250_C": {"r²SCAN+rVV10": 0.77, "rev-vdW-DF2": 0.59, "optB88-vdW": 0.86}, "log10_rate_constant_per_second": {"r²SCAN+rVV10": [7.8, 9.6, 10.7], "rev-vdW-DF2": [10.0, 11.3, 12.2], "optB88-vdW": [6.7, 8.7, 10.0], "spread": [3.3, 2.6, 2.2]}}, "log10_share_of_sites_taken_if_it_did_not_react": {"r²SCAN+rVV10": [-3.6, -5.4, -6.6], "rev-vdW-DF2": [-5.8, -7.2, -8.1], "optB88-vdW": [-2.5, -4.5, -5.9], "spread": [3.3, 2.7, 2.2]}}, "reactions": [{"equation": "Mo(CO)₆ → Mo(CO)₅* + CO*"}, {"equation": "Mo(CO)₆ → its products* (Mo–C parted)", "note": "No barrier was found on the path to its product, so its rate is an upper limit.", "vibrations": "estimated", "log10_rate_per_site_per_second_if_it_were_the_only_reaction": {"r²SCAN+rVV10": [4.2, 4.2, 4.1], "rev-vdW-DF2": [4.2, 4.2, 4.1], "optB88-vdW": [4.2, 4.2, 4.1], "spread": [0.0, 0.0, 0.0]}}]}}, "run_times": ["annealing of the layer with the learned potential PET-MAD and D3(BJ), 2 runs (134 to 159 atoms): 499 to 557 s each on 16 vCPUs (AMD EPYC).", "search for the precursor's poses on the layer with the learned potential PET-MAD and D3(BJ), 2 runs (147 to 172 atoms): 635 to 901 s each on 16 vCPUs (AMD EPYC).", "search for the precursor's reaction in the layer with the learned potential PET-MAD and D3(BJ), 3 runs (147 to 172 atoms): 2,033 to 3,599 s each on 16 vCPUs (AMD EPYC).", "r²SCAN+rVV10 relaxation of a molecule in the DFT code, with the learned potential PET-MAD choosing the steps, 2 runs (2 to 13 atoms): 14 to 85 s each on 8 vCPUs (AMD EPYC).", "r²SCAN+rVV10 single point of a molecule in the DFT code, with a search for lower electronic states, 2 runs (2 to 13 atoms): 18 to 46 s each on 8 vCPUs (AMD EPYC).", "r²SCAN+rVV10 relaxation, with the learned potential PET-MAD choosing the steps, 20 runs (134 to 172 atoms): 113 to 1,403 s each on 16 vCPUs (AMD EPYC, Intel Xeon).", "anneals by molecular dynamics, and relaxations with a learned potential, and not DFT, 4 runs (147 to 172 atoms): 152 to 236 s each on one shared H100.", "r²SCAN+rVV10 single point, with a search for lower electronic states, 13 runs (134 to 172 atoms): 906 to 2,715 s each on 16 vCPUs (AMD EPYC, Intel Xeon).", "r²SCAN+rVV10 search for a saddle in the DFT code, with the learned potential PET-MAD choosing the steps, 4 runs (147 to 172 atoms): 428 to 1,789 s each on 16 vCPUs (AMD EPYC, Intel Xeon).", "rev-vdW-DF2 single point, with a search for lower electronic states, 13 runs (134 to 172 atoms): 459 to 3,425 s each on 16 vCPUs (AMD EPYC, Intel Xeon).", "optB88-vdW single point, with a search for lower electronic states, 13 runs (134 to 172 atoms): 461 to 2,710 s each on 16 vCPUs (AMD EPYC, Intel Xeon).", "rev-vdW-DF2 single point of a molecule in the DFT code, with a search for lower electronic states, 2 runs (2 to 13 atoms): 12 to 25 s each on 8 vCPUs (AMD EPYC).", "optB88-vdW single point of a molecule in the DFT code, with a search for lower electronic states, 2 runs (2 to 13 atoms): 10 to 25 s each on 8 vCPUs (AMD EPYC)."]}